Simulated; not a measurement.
{"formula": "YMnInSe3", "space_group": "P2_1/m", "property": "Bader charges", "method": {"name": "r²SCAN+rVV10, with Bader's analysis of the density", "program": "our DFT code", "known_error": "In our tests on over 100 crystals, our DFT code's and VASP's mean charges of an element differed by 0.01 e in the median, and by about 0.3 e at most, in perchlorates, where our DFT code's match a calculation with all the electrons."}, "notes": ["Sites are numbered by element in the order of the structure's list, and are given only where an element's atoms differ by 0.05 e or more.", "A Bader charge is not an oxidation state: in a salt it's usually smaller, and in an alloy it also counts how the atoms share the space.", "Our own script averages the atoms' charges, and gives any maximum of the density on a bond between two like atoms of a non-metal or metalloid to those atoms.", "The remaining notes are on the crystal's structure and ground state.", "Without a U, the gap in r²SCAN+rVV10 of a compound with moments on an open d shell can be several times too narrow.", "r²SCAN+rVV10 can choose the wrong magnetic order, or give one to a crystal that really has none."], "values": {"mean_charges_e": {"Y": 1.94, "Mn": 1.02, "In": 0.65, "Se": -1.2}, "charges_of_unlike_sites_e": {"Se1": -1.27, "Se2": -1.14, "Se3": -1.2}, "mean_basin_volumes_Å3": {"Y": 15.2, "Mn": 13.7, "In": 31.6, "Se": 34.9}}, "structure": {"cell": {"a": 7.927, "b": 4.084, "c": 10.723, "beta": 107.77}, "sites": [["Y", "2e", 0.1992, 0.25, 0.1351], ["Mn", "2e", 0.5565, 0.25, 0.6052], ["In", "2e", 0.7919, 0.25, 0.2956], ["Se", "2e", 0.0561, 0.25, 0.8615], ["Se", "2e", 0.2684, 0.25, 0.425], ["Se", "2e", 0.5427, 0.25, 0.8348]], "relaxed_in": "r²SCAN+rVV10", "starting_structure": "a calculated one from the Open Quantum Materials Database"}, "ground_state": {"method": "r²SCAN+rVV10", "program": "our DFT code", "energy_above_hull_meV_per_atom": 70, "magnetic_order": "antiferromagnetic"}, "run_times": {"this_property": ["Our DFT code, r²SCAN+rVV10 single point with Bader charges (12 atoms, 120 k-points, spin-polarised): 81 s on 16 vCPUs (AMD EPYC)."]}}